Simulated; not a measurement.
{"formula": "Pb4Zn2Si3O11(SO4)", "space_group": "P2_1", "property": "Bader charges", "method": {"name": "r²SCAN, with Bader's analysis of the density", "program": "our DFT code", "known_error": "In our tests on over 100 crystals, our DFT code's and VASP's mean charges of an element differed by 0.01 e in the median, and by about 0.3 e at most, in perchlorates, where our DFT code's match a calculation with all the electrons."}, "notes": ["Sites are numbered by element in the order of the structure's list, and are given only where an element's atoms differ by 0.05 e or more.", "A Bader charge is not an oxidation state: in a salt it's usually smaller, and in an alloy it also counts how the atoms share the space.", "Our own script averages the atoms' charges, and gives any maximum of the density on a bond between two like atoms of a non-metal or metalloid to those atoms.", "The values leave out spin–orbit coupling.", "The remaining notes are on the crystal's structure and ground state.", "The gap in r²SCAN is typically 20 to 30% too narrow, by our tests.", "With spin–orbit coupling a gap in r²SCAN is usually too narrow, so it needn't be nearer the real one than the gap without."], "caution": "The crystal's structure or ground state is in some doubt; see the notes after the results.", "values": {"mean_charges_e": {"Pb": 1.5, "Zn": 1.36, "Si": 3.31, "S": 4.04, "O": -1.51}, "charges_of_unlike_sites_e": {"Pb1": 1.49, "Pb2": 1.43, "Pb3": 1.53, "Pb4": 1.53, "O1": -1.69, "O2": -1.55, "O3": -1.53, "O4": -1.51, "O5": -1.52, "O6": -1.54, "O7": -1.52, "O8": -1.42, "O9": -1.43, "O10": -1.52, "O11": -1.51, "O12": -1.43, "O13": -1.54, "O14": -1.52, "O15": -1.43}, "mean_basin_volumes_Å3": {"Pb": 22.6, "Zn": 11.0, "Si": 2.8, "S": 3.5, "O": 15.6}}, "structure": {"cell": {"a": 11.342, "b": 5.259, "c": 12.631, "beta": 108.06}, "sites": [["Pb", "2a", 0.0434, 0, 0.386], ["Pb", "2a", 0.2335, 0.3416, 0.9378], ["Pb", "2a", 0.3161, 0.47, 0.6285], ["Pb", "2a", 0.3483, 0.4561, 0.2832], ["Zn", "2a", 0.1398, 0.9343, 0.1127], ["Zn", "2a", 0.4199, 0.9618, 0.8534], ["Si", "2a", 0.0148, 0.4361, 0.1551], ["Si", "2a", 0.1386, 0.0122, 0.6837], ["Si", "2a", 0.4232, 0.9726, 0.1244], ["S", "2a", 0.3525, 0.9422, 0.468], ["O", "2a", 0.0216, 0.0449, 0.7355], ["O", "2a", 0.0288, 0.1318, 0.1688], ["O", "2a", 0.097, 0.1861, 0.5718], ["O", "2a", 0.1008, 0.0239, 0.9527], ["O", "2a", 0.1426, 0.5759, 0.1531], ["O", "2a", 0.1552, 0.7158, 0.6605], ["O", "2a", 0.2608, 0.1399, 0.7734], ["O", "2a", 0.2631, 0.7261, 0.4299], ["O", "2a", 0.283, 0.1829, 0.4304], ["O", "2a", 0.3072, 0.0866, 0.1616], ["O", "2a", 0.3872, 0.0405, 0.9919], ["O", "2a", 0.3962, 0.9358, 0.5921], ["O", "2a", 0.4383, 0.6691, 0.1495], ["O", "2a", 0.4487, 0.6234, 0.8102], ["O", "2a", 0.4542, 0.9185, 0.4203]], "relaxed_in": "r²SCAN", "starting_structure": "a measured one from the Crystallography Open Database"}, "ground_state": {"method": "r²SCAN", "program": "our DFT code", "energy_above_hull_meV_per_atom": 0, "magnetic_order": "none"}, "notes_on_the_results": {"notes": ["The remaining notes are on the crystal's structure and ground state.", "The ground state's band edges weren't searched for again with spin–orbit coupling, so its gap with that may be too wide."]}, "run_times": {"this_property": ["Our DFT code, r²SCAN single point with Bader charges (50 atoms, 60 k-points): 75 s on 16 vCPUs (AMD EPYC)."]}}